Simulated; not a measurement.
{"formula": "Ni2In", "space_group": "P6_3/mmc", "property": "Bader charges", "method": {"name": "r²SCAN, with Bader's analysis of the density", "program": "our DFT code", "known_error": "In our tests on over 100 crystals, our DFT code's and VASP's mean charges of an element differed by 0.01 e in the median, and by about 0.3 e at most, in perchlorates, where our DFT code's match a calculation with all the electrons."}, "notes": ["Sites are numbered by element in the order of the structure's list, and are given only where an element's atoms differ by 0.05 e or more.", "A Bader charge is not an oxidation state: in a salt it's usually smaller, and in an alloy it also counts how the atoms share the space.", "Our own script averages the atoms' charges, and gives any maximum of the density on a bond between two like atoms of a non-metal or metalloid to those atoms.", "Electrons between the atoms, as in an electride, count as an atom's unless the density has a maximum there.", "The remaining notes are on the crystal's structure and ground state.", "A real form can lie above another if it is made at high pressure or temperature. DFT can also misrank two forms, as r²SCAN puts rutile above anatase, and hcp Co above bcc."], "caution": "The crystal's structure or ground state is in some doubt; see the notes after the results.", "structure": {"cell": {"a": 4.263, "c": 5.187}, "sites": [["Ni", "2a", 0, 0, 0], ["Ni", "2c", "1/3", "2/3", 0.25], ["In", "2d", "1/3", "2/3", 0.75]], "relaxed_in": "r²SCAN", "starting_structure": "a measured one from the Crystallography Open Database"}, "values": {"mean_charges_e": {"Ni": -0.22, "In": 0.45}, "charges_of_unlike_sites_e": {"Ni1": -0.15, "Ni2": -0.3}, "mean_basin_volumes_Å3": {"Ni": 12.8, "In": 15.2}}, "ground_state": {"method": "r²SCAN", "program": "our DFT code", "energy_above_hull_meV_per_atom": 138, "magnetic_order": "none"}, "notes_on_the_results": {"notes": ["The remaining notes are on the crystal's structure and ground state.", "Another structure of this formula, one from OQMD in space group Cm, lies 65 meV per atom below the crystal."]}, "run_times": {"this_property": ["Our DFT code, r²SCAN single point with Bader charges (6 atoms, 1,440 k-points): 11 s on 4 vCPUs (AMD EPYC)."]}}